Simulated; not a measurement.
{"formula": "Cs3Tl3SrBr8", "space_group": "R-3m", "property": "band gap", "method": {"name": "HSE06, without phonons or spin–orbit coupling, but for the values that name the coupling", "program": "dft", "known_error": "In our tests on ten halides of Tl or Pb, HSE06 without spin–orbit coupling missed the measured gap by 0.3 eV on average, either way."}, "notes": ["The change that spin–orbit coupling makes to the gap is from HSE06 made self-consistent with it.", "In our tests on five halides of Tl or Pb, HSE06's gap with the coupling was 0.4 to 1.0 eV narrower than the measured one.", "Coordinates of k are in the reciprocal axes of the conventional cell."], "structure": {"cell": {"a": 9.469, "c": 25.001}, "sites": [["Cs", "9d", 0.5, 0, 0.5], ["Tl", "9e", 0.5, 0, 0], ["Sr", "3a", 0, 0, 0], ["Br", "6c", 0, 0, 0.2578], ["Br", "18h", 0.153, 0.847, 0.0695]], "relaxed_in": "r²SCAN+rVV10", "starting_structure": "a calculated one from the Alexandria database"}, "values": {"band_gap_eV": 4.4, "gap_type": "indirect", "valence_top_at": "zone-boundary point k = (0.5, 0, 0.5)", "conduction_bottom_at": "zone-boundary point k = (0, 0, 1.5)", "least_direct_gap_eV": 4.59, "least_direct_gap_at": "zone-boundary point k = (0, 0, 1.5)", "band_gap_with_spin_orbit_eV": 4.18, "least_direct_gap_with_spin_orbit_eV": 4.34}, "ground_state": {"method": "r²SCAN+rVV10", "program": "dft", "energy_above_hull_meV_per_atom": 56, "band_gap_eV": 3.88, "band_gap_with_spin_orbit_eV": 3.65, "magnetic_order": "none"}, "run_times": {"this_property": ["HSE06 single point (15 atoms, 2×2×2 k-mesh): 16 s on 16 vCPUs (Intel Xeon).", "HSE06 single point with band energies (15 atoms, 9 k-points, bands at 2 k-points): 30 s on 16 vCPUs (Intel Xeon).", "HSE06+SOC single point with band energies (15 atoms, 9 k-points, bands at 2 k-points): 55 s on 32 vCPUs (AMD EPYC).", "Together these used 42 vCPU-minutes."]}}